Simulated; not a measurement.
{"formula": "Y12Fe6Sn", "space_group": "Im-3", "property": "magnetic moments under pressure", "method": {"name": "r²SCAN, from cells of slightly less and more volume with the shape and atoms relaxed, at 0 K", "program": "dft", "known_error": "In our tests of r²SCAN on three strongly magnetic metals, the net moment's fall with pressure was within 12% of the measured one in two of them, but three times too small in YFe₂, and in 29 crystals whose d ln m/d ln V was 1 or more, another meta-GGA found no magnetic order in half, and typically differed by a factor of two in the rest."}, "notes": ["The values leave out spin–orbit coupling.", "The remaining notes are on the crystal's structure and ground state.", "r²SCAN puts the magnetic metals Cr, Fe and Co too low in energy beside many of their compounds, so one that has been made can seem unstable, most of all where that element is among its competing phases.", "r²SCAN can give a metal moments that are too large, or that the real one lacks, and can choose the wrong order."], "structure": {"cell": {"a": 9.835}, "sites": [["Y", "24g", 0, 0.1941, 0.297], ["Fe", "12e", 0.1108, 0, 0.5], ["Sn", "2a", 0, 0, 0]], "relaxed_in": "r²SCAN", "starting_structure": "a calculated one from the Alexandria database"}, "values": {"log_moment_slope_with_log_volume": 0.84, "hydrostatic_bulk_modulus_GPa": 54.9}, "ground_state": {"method": "r²SCAN", "program": "dft", "energy_above_hull_meV_per_atom": 94, "magnetic_order": "ferromagnetic"}, "notes_on_the_results": {"notes": ["With 2% less and more volume (steps of 0.02 in ln V), and the shape and atoms relaxed, in the same magnetic order, the pressure changes by +1.14 and −1.05 GPa, which is a bulk modulus of 54.9 GPa.", "The integral of the spin density's size, which is 1.10 μB per atom, changes by −1.72% when squeezed and by +1.65% when stretched, so d ln m/d ln V is 0.84. The net moment changes by −0.166 and +0.165 μB per formula unit."]}, "run_times": {"this_property": ["r²SCAN relaxation in a fixed cell, 3 runs (19 atoms, 6×6×6 k-mesh, spin-polarised): from 42 s (3 steps) to 85 s (4 steps) on 16 vCPUs (Intel Xeon), summing to 3.2 min."]}}